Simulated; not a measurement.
{"formula": "Gd6NpO12", "space_group": "R-3", "property": "refractive index and optical absorption", "method": {"name": "r²SCAN by independent particles, moved to HSE06's gap, without excitons, local fields, phonons or spin–orbit coupling", "program": "dft", "known_error": "We have no test on magnets, and in our tests on 54 other crystals with direct gaps over 1.2 eV, it missed the refractive index measured below the gap by 3% on average."}, "notes": ["Spin–orbit coupling, which is left out, splits a partly filled f shell, and may change the gap and this spectrum markedly.", "The onsets share the error of HSE06's gap. We have no test on such magnets, and in our tests on four magnetic dioxides of actinides HSE06 missed the measured gap by 0.3 eV on average.", "Coordinates of k are in the reciprocal axes of the conventional cell.", "The remaining notes are on the crystal's structure and ground state.", "A partly filled 5f shell has several states in r²SCAN, and a calculation can end in one that is up to 0.1 eV per atom above the lowest, with another gap and another ranking of the magnetic orders.", "The ground state's moments on neptunium are the spins alone, without the orbital moments that spin–orbit coupling brings. The real moments on neptunium, and their order, may be quite different, or they may vanish.", "r²SCAN puts the filled 5f levels of neptunium too high and the empty ones too low, so the real gap may be much wider than r²SCAN's, as it was by 1.5 to 2 eV in our tests of three dioxides.", "With spin–orbit coupling a gap in r²SCAN is usually too narrow, so it needn't be nearer the real one than the gap without.", "r²SCAN can choose the wrong magnetic order, or give one to a crystal that really has none."], "caution": "The crystal's structure or ground state is in some doubt; see the notes after the results.", "structure": {"cell": {"a": 10.044, "c": 9.53}, "sites": [["Gd", "18f", 0.0406, 0.2529, 0.6428], ["Np", "3a", 0, 0, 0], ["O", "18f", 0.0324, 0.2223, 0.3997], ["O", "18f", 0.0388, 0.1936, 0.8887]], "relaxed_in": "r²SCAN", "starting_structure": "a guess, made by putting other elements into another crystal's structure, and relaxing or resizing it with learned potentials"}, "values": {"refractive_index_at_long_wavelengths": 2.04, "electronic_permittivity": 4.18, "refractive_index_at_589_nm": 2.09, "refractive_index_at_589_nm_by_polarisation": {"across c": 2.11, "along c": 2.05}, "birefringence_at_long_wavelengths": 0.048, "birefringence_at_589_nm": 0.052, "abbe_number": 31, "onset_of_direct_absorption_at_1_per_μm_eV": 4.04, "onset_above_band_gap_eV": 0.33, "onset_of_direct_absorption_at_10_per_μm_eV": 4.58, "direct_absorption_at_589_nm_per_μm": 0, "efficiency_of_an_ideal_solar_cell_0.5_μm_thick_by_direct_absorption_percent": 0.1}, "ground_state": {"method": "r²SCAN", "program": "dft", "energy_above_hull_meV_per_atom": 0, "magnetic_order": "ferrimagnetic", "kind_of_order_is_decided_in_this_method": false}, "notes_on_the_results": {"notes": ["Every transition is moved up by 1.49 eV, which makes the least direct gap 3.73 eV, as in HSE06. The band gap in HSE06 is 3.71 eV, and without phonons nothing is absorbed between the two.", "The transition across r²SCAN's least direct gap, at the zone-boundary point k = (0.5, 0, 0.5), is forbidden or nearly so: its Kane energy 2|p|²/m is under 0.01 eV. No transition at that point up to 3.0 eV higher has a mean Kane energy of 1 eV.", "Direct absorption that is under 1 per μm, but can still matter in a thick piece, begins at the least direct gap of 3.73 eV.", "The polarisations' onsets lie close together: their spread, from where one reaches 1 per μm to where all do, is 0.06 eV.", "Up to 11 eV, the mean ε₂, smoothed by 0.1 eV, has a peak of 2.0 at 5.2 eV.", "In a magnet one shift for all transitions is crude, and those within an ion's own shell, which colour many such crystals, are missing. With Np, spin–orbit coupling could lower the edge by anything from almost nothing to about 1.2 eV, and no value from this spectrum is corrected for that. If p, d or f levels of Np form a band edge, spin–orbit coupling mixes them, which can brighten a weak or forbidden transition, though not one that parity forbids. r²SCAN misplaces the f levels of Gd and Np, so the transitions from or to them are unreliable.", "The remaining notes are on the crystal's structure and ground state.", "The magnetic order is undecided, since the lowest states are too close to rank with confidence."]}, "run_times": {"this_property": ["HSE06 single point with band energies, 3 runs (19 atoms, 28 k-points, spin-polarised): from 2.2 min to 6.0 min (both of those: bands at 2 k-points) on 16 vCPUs, summing to 13 min.", "PBEsol+U single point, 2 runs (19 atoms, 3×3×3 k-mesh, spin-polarised): 51 to 66 s each on 4 vCPUs (Intel Xeon).", "PBEsol+U search for the lowest filling of the orbitals (19 atoms, 3×3×3 k-mesh, spin-polarised, light settings): 2.6 min on 4 vCPUs (Intel Xeon).", "r²SCAN single point with independent-particle optics, 2 runs (19 atoms, 160 k-points, spin-polarised): 2.4 min (1 k-point for the optics, 112 empty bands) and 20 min (143 empty bands, k·p interpolation between the k-points) on 16 vCPUs (Intel Xeon).", "Together these used 9.7 vCPU-hours."]}}